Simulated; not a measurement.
{"formula": "SiO2", "space_group": "Cm", "property": "elastic stiffness", "method": {"name": "r²SCAN, from the stresses under small strains with the atoms relaxed, at 0 K", "program": "dft", "known_error": "In our tests of r²SCAN on semiconductors and insulators without moments, the bulk modulus was typically 6% from the measured one (167 crystals), and the shear modulus 4%, mostly too high (57)."}, "notes": ["The remaining notes are on the crystal's structure and ground state.", "A real form can lie above another if it is made at high pressure or temperature. DFT can also misrank two forms, as r²SCAN puts rutile above anatase, and hcp Co above bcc.", "The gap in r²SCAN is typically 20 to 30% too narrow, by our tests."], "caution": "Some of these results are doubtful; see the notes after them.", "values": {"bulk_modulus_GPa": null, "shear_modulus_GPa": null, "young_modulus_GPa": null, "poisson_ratio": null, "elastically_stable": null, "elastic_constants_GPa": null, "density_g_per_cm3": 1.77}, "measured": ["Measured on SiO2 (amorphous, fused quartz): density 2200 kg/m³ (298 K).", "Measured on SiO2 (amorphous, fused quartz fiber): density 2.2 g/cm³.", "Measured on SiO2 (amorphous, fused quartz glass): density 2.2 g/cm³ (293 K)."], "structure": {"cell": {"a": 10.437, "b": 15.082, "c": 8.926, "beta": 105.6}, "sites": [["Si", "4b", 0, 0.1022, 0], ["Si", "4b", 0.0474, 0.2563, 0.7947], ["Si", "4b", 0.0985, 0.102, 0.3596], ["Si", "4b", 0.2077, 0.3975, 0.0193], ["Si", "4b", 0.2513, 0.2448, 0.5845], ["Si", "4b", 0.3054, 0.398, 0.3781], ["O", "2a", 0.0327, 0, 0.9714], ["O", "2a", 0.1469, 0, 0.3822], ["O", "2a", 0.6618, 0, -0.0016], ["O", "2a", 0.7705, 0, 0.4044], ["O", "4b", 0.0576, 0.1632, 0.8862], ["O", "4b", 0.069, 0.1291, 0.1785], ["O", "4b", 0.091, 0.3364, 0.9174], ["O", "4b", 0.1439, 0.2516, 0.6827], ["O", "4b", 0.2134, 0.1645, 0.4612], ["O", "4b", 0.237, 0.3696, 0.2001], ["O", "4b", 0.2494, 0.3373, 0.4934], ["O", "4b", 0.3407, 0.3839, 0.9617], ["O", "4b", 0.3968, 0.2254, 0.6964], ["O", "4b", 0.4649, 0.3856, 0.4165]], "relaxed_in": "r²SCAN", "starting_structure": "a measured one from the Crystallography Open Database"}, "ground_state": {"method": "r²SCAN", "program": "dft", "energy_above_hull_meV_per_atom": 21, "magnetic_order": "none"}, "notes_on_the_results": {"notes": ["A strain of about 1% moves atoms by up to 0.25 Å, too far for the stresses to be taken as linear in it, so there are no reliable elastic constants. The crystal is very soft along that motion, or unstable. Atoms of the site O7, counting that element's sites in the structure's order, move furthest, one of them roughly along [01−1], under the strain ε₂ = −1%, ε₄ = +1.5% (x along a and y in the plane of a and b).", "A linear fit to the stresses all the same gives, in GPa, C₁₁ = 48.0, C₁₂ = 25.7, C₁₃ = 28.4, C₂₂ = 66.2, C₂₃ = 43.3, C₃₃ = 66.3, C₄₄ = 18.4, C₅₅ = 37.2, C₆₆ = 30.8, C₁₅ = 2.0, C₂₅ = 2.3, C₃₅ = 2.0, C₄₆ = −9.0 (atoms relaxed under strains of about 1%, x along a and y in the plane of a and b). Hill's mean of those gives a bulk modulus of 40.3 GPa and a shear modulus of 20.3 GPa. These numbers may be far off, and don't count as results.", "The remaining notes are on the crystal's structure and ground state.", "The crystal's relaxation moved far from the starting structure.", "The crystal lies 21 meV per atom above another structure of this formula, a measured one (COD 9005017) in space group P3_221."]}, "run_times": {"this_property": ["r²SCAN relaxation in a fixed cell for the elastic constants, 2 runs (36 atoms, 30 k-points): 68 s (8 steps) and 77 s (7 steps) on 16 vCPUs.", "r²SCAN relaxation in a fixed cell for the elastic constants, 5 runs (36 atoms, 30 k-points): from 3.8 min (9 steps) to 8.2 min (13 steps) on 4 vCPUs (Intel Xeon), summing to 29 min.", "r²SCAN relaxation in a fixed cell for the elastic constants (36 atoms, 30 k-points, 8 steps): 6 s on one H100 GPU.", "Together these used 2.6 vCPU-hours and 6 s of an H100."]}}